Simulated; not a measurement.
{"title": "I₂ breaking the Ge–Ge back bond of (*Ge)₂GeI₂, on Ge(100)-(2×1), with one H on each dimer atom (after 1 HI)", "sort": "cleavage of a back bond", "process": "chemical etching, by neutral molecules or atoms in a vacuum, with no ions, light or solvent", "equation": "(*Ge)₂GeI₂ + I₂(g) → (*Ge)GeI₃ + *GeI", "notation": "A star marks an atom that is bound to the rest of the solid, a dot a dangling bond, and (g) one molecule or atom in the gas.", "surface": "Ge(100)-(2×1), with one H on each dimer atom. On the reacting Ge atom, I took the place of H. The surface had already been through (*Ge)₂(*GeH)GeI + HI(g) → (*Ge)₂GeI₂ + *GeH₂. Each earlier step gave the lowest such product that a search found, whatever its barrier.", "molecules": ["I₂, iodine"], "series": [{"series": "A molecule breaks one of a surface atom's bonds (the proton's relay: none; the surface: Ge(100)-(2×1), with one H on each dimer atom; the site: 1; the bond: to *Ge (a back bond); the atom's end groups: I₂; the atom's bonds to the solid: 2; the earlier steps: 1 × HI)", "what_changes": "the etchant", "here": "I₂"}, {"series": "A molecule breaks one of a surface atom's bonds (the etchant: I₂; the proton's relay: none; the atom's end groups: I₂; the atom's bonds to the solid: 2; the earlier steps: 1 × HI; the kind of bond: one to the solid)", "what_changes": "the surface and its site, and where an atom has unlike bonds the one that breaks", "here": "Ge(100)-(2×1), with one H on each dimer atom; site 1; (*Ge)₂GeI₂; bond to *Ge (a back bond)"}, {"series": "A molecule breaks one of a surface atom's bonds (the etchant: I₂; the proton's relay: none; the surface: Ge(100)-(2×1), with one H on each dimer atom; the site: 1; the atom's end groups at first: I; the kind of bond: one to the solid; the earlier steps' gas: HI)", "what_changes": "the number of earlier steps on that atom, and where an atom has unlike bonds the one that breaks", "here": "1, (*Ge)₂GeI₂, bond to *Ge (a back bond)"}, {"series": "A molecule breaks one of a surface atom's bonds (the etchant: X₂; the proton's relay: none; the surface: Ge(100)-(2×1), with one H on each dimer atom; the site: 1; the bond: to *Ge (a back bond); the atom's end groups: X₂; the atom's bonds to the solid: 2; the earlier steps: 1 × HX)", "what_changes": "the halogen X", "here": "I"}], "method": {"slab": "The slab was cut from the bulk crystal, with 7 atomic layers and an H-capped back. The lowest 2 layers and their H are held. For this record DFT relaxed all but the 32 held atoms of the slab's 82 (Ge₅₆H₂₄I₂), in a periodic cell of 11.31 by 11.31 Å at 90° (1.28 nm²) that is 27.5 Å high. The cell's sides and the held atoms' places were set beforehand, with our DFT code, another plane-wave PAW code.", "dft": "Plane-wave PAW DFT in VASP 6.6.1, with a cutoff of 500 eV, a 2×2 mesh of k-points shifted from Γ by 0.5 and 0.5 of a step, Gaussian smearing of 0.01 eV and a dipole correction. Each gas is one molecule in a box, at the same cutoff. The PAW datasets are VASP's Ge_GW, Ge_d, H_GW and I, whose projectors are applied in real space on slabs. Of an element's two, the one with the d shell as valence is for its atoms in the bonds that the search named, those that leave, those bound to N, O or F before the step, and a gas's. Structures were converged on r²SCAN+rVV10's own forces, to 0.045 eV/Å unless a doubt says otherwise, by our optimiser, in which a learned potential only chooses the next point. A few later relaxations took BFGS steps instead. Each energy is then a single point from a fresh start, with its total moment held at a whole number. Where a closed shell on a slab had orbitals that polarise easily, or a narrow gap, a start with opposed moments was tried too, and a triplet if that won, if the gap was narrow or, in r²SCAN+rVV10, if one atom had filled and empty levels close together. A molecule with a small gap was tried at other total moments. Other methods began from r²SCAN+rVV10's moments, and on a slab kept an open shell's total. The lowest state is given, and that search can miss a lower one. The values in HSE06-D3(BJ), rev-vdW-DF2 and RPBE are such single points on r²SCAN+rVV10's structures, and not those methods' own minima or saddles. RPBE has no dispersion term, so can put a state that dispersion binds, as it does a large adsorbed molecule, far too high. Short launches in RPBE start each run, seed its spins, and print the charges of r²SCAN+rVV10's orbitals, which they then hold still. Their energies and forces, of which VASP can warn, aren't used. HSE06's exact exchange is on VASP's coarser grid (PRECFOCK = Fast), which by an estimate puts about 1% of such cases off by 0.02 to 0.05 eV, or over 10% of a small value.", "search": "Paths were searched with the potential PET-MAD (PET-MAD-S 1.6, learned from r²SCAN without spin), with D3(BJ) added. From 2 choices of reacting atoms it relaxed 96 poses with the bonds half made, tried to climb from 3 of them to saddles, and drove the bonds from 26 other starts, and found 3 paths, repeats included. 5 of the lowest paths were then tried in DFT. The record gives one that runs downhill from the gas if there is one, and otherwise the lowest, preferring those without side reactions. Each saddle has a negative curvature in DFT, and was followed down on both sides. A lower path, or another reaction altogether, may exist. Any barrier between the gas and the path's start wasn't searched for in DFT. Beside those counts, a second search from 22 new starts, with another learned potential, offered DFT two further paths. The path that is given came from it. Paths that begin after some other reaction were refused. That was so for 3 of the first search's tries, so another reaction may come first. The lowest product was also sought by a second search, from new starts. Products with no other broken bond were also sought from every side of the bond. DFT also relaxed an adsorbed form that was built from a like step's. That gave the adsorbed complex. A further try sought open lines along which to lead the etchant to the bond, but none looked promising in PET-MAD, so DFT followed none.", "clusters": "A value “on a cluster” is the slab's in HSE06-D3(BJ), plus the named method's less HSE06-D3(BJ)'s on H18Ge12I4, which is cut from each structure around the reacting atoms, with H on its 16 cut bonds. A gas is its own cluster. Those runs are PySCF's, all-electron and scalar-relativistic (X2C), with density fitting and no counterpoise correction. The functionals are in x2c-TZVPPall with added diffuse functions, and the VV10 and rVV10 terms are evaluated on densities that were converged without them. Whatever the cluster leaves out, such as most of a molecule's binding by dispersion, stays the hybrid's. As a test of the cut, the change from r²SCAN+rVV10 to HSE06-D3(BJ) in the reaction energy differs by 0.01 eV between cluster and slab, or 1% of that value. In six steps of deposition, ωB97M-V's values on a cluster lay a mean 0.07 eV (6%) from its values on the whole slab in our DFT code, mostly binding more, and 0.19 eV (25%) for one adsorption.", "zero_point_terms": "They are harmonic, from the vibrations of 11 atoms at and around the reacting bonds, with all the others held. DFT's are from central differences of 0.03 Å, which soften the turning of an X–H, so that a free H₂'s or HF's reads up to about 200i cm⁻¹. "}, "known_errors": ["Where 17 saddles from the same search were set against experiments, mostly for small molecules on silicon and metals, r²SCAN+rVV10's energy from the gas was off by 0.38 eV on average (70% of their mean size), and too low in 16. Against seven measured activation energies of eliminations from silanes, halodisilanes and germanes in the gas, r²SCAN+rVV10 with zero-point terms was off by 0.18 eV on average (8%), and missed our mark on the changes between like reactions (0.28 eV off, or about 100% of their mean size). On those molecules ωB97M-V (7%) and CCSD(T) (5%) met our marks. The highest step of one atom's removal didn't predict the measured activation energies of eight whole etches of Si and SiO₂, and missed our mark. Three of those, all by halogens or their atoms, had a stage for which no path to a stable product was found, and the other five were off by 0.8 eV on average (about 80%). These checks, and any counts of repeated searches, are from calculations in our DFT code, another code. The quickest 26 of 28 steps that were searched afresh in both codes had the same sort of outcome, though in one a search found only a part of the path. Their r²SCAN+rVV10 barriers and other energies differed by a mean 0.018 eV (under 2%), and by at most 0.05 eV but for two reaction energies (0.13 and 0.28 eV), whose searches probably found different products. The other 2 weren't compared.", "In a random 44 steps with a whole barrier, a harder search from another seed moved that by a mean 0.04 eV (3%), and lowered no highest saddle by over 0.05 eV, but in two it found only a barrier 0.3 or 0.5 eV (5 or 48%) higher. Of eight with a partial or stray path, it lowered one by 1.05 eV (75% of those barriers' mean). Of 11 with no barrier, it gave a saddle in one. ", "Energies are electronic ones, extrapolated to no smearing, with no zero-point, thermal or entropy terms and no spin–orbit coupling. They hold for this slab and coverage, and the slab's size wasn't varied for this case.", "A surface that earlier steps prepared may not be in its lowest form. "], "doubts": ["In this step both of the molecule's halves form new bonds. A step in which one atom is taken and the rest escapes as a radical wasn't searched, and may be easier.", "Some of these results are doubtful; see the notes after them."], "reacting_bonds": {"mechanism_searched": "The reacting Ge atom gains I, and the Ge atom from which it parts gains I.", "site_and_mechanism": "directly", "bonds_to_form": ["Ge49–I83", "Ge42–I84"], "bonds_to_break": ["I83–I84", "Ge49–Ge42"]}, "outcome": "One saddle was found on the path.", "values": [{"quantity": "barrier", "definition": "The energy of the saddle less that of the adsorbed complex. The path itself starts 0.20 eV above the latter, and no barrier between those two was calculated.", "eV": {"r²SCAN+rVV10": 1.64, "HSE06-D3(BJ)": 2.0, "rev-vdW-DF2": 1.12, "RPBE": 1.51, "ωB97M-V on a cluster": null}, "agreement": "The slab's 3 methods with dispersion span 0.88 eV, or 54% of r²SCAN+rVV10's value.", "zero_point_term_to_add_eV": {"r²SCAN+rVV10": -0.03}}, {"quantity": "saddle's energy from the gas", "definition": "The energy of the saddle less that of the reactants apart. It's negative where the saddle lies below the gas's level.", "eV": {"r²SCAN+rVV10": 1.02, "HSE06-D3(BJ)": 1.18, "rev-vdW-DF2": 0.42, "RPBE": 1.63, "ωB97M-V on a cluster": 1.73}, "agreement": "The slab's 3 methods with dispersion agree on the sign, and span 0.76 eV, or 75% of r²SCAN+rVV10's value. RPBE, without dispersion, has the same sign as r²SCAN+rVV10.", "zero_point_term_to_add_eV": {"r²SCAN+rVV10": -0.02}}, {"quantity": "reverse barrier, with further reactions", "definition": "The energy of the saddle less that of the path's end. It isn't that of the equation as written, since other bonds have changed too (in the path's end, Ge41–Ge49 parted).", "eV": {"r²SCAN+rVV10": 1.98, "HSE06-D3(BJ)": 2.16, "rev-vdW-DF2": 1.52, "RPBE": 2.42, "ωB97M-V on a cluster": 2.62}, "agreement": "The slab's 3 methods with dispersion span 0.64 eV, or 32% of r²SCAN+rVV10's value.", "zero_point_term_to_add_eV": {"r²SCAN+rVV10": -0.01}}, {"quantity": "largest rise", "definition": "Each method's own largest rise from one state to a later one, between the reactants and the products, among the states that it calculated. In r²SCAN+rVV10 it's from the adsorbed complex to the saddle.", "eV": {"r²SCAN+rVV10": 1.64, "HSE06-D3(BJ)": 2.0, "rev-vdW-DF2": 1.12, "RPBE": 1.63, "ωB97M-V on a cluster": null}, "agreement": "The slab's 3 methods with dispersion span 0.88 eV, or 54% of r²SCAN+rVV10's value.", "zero_point_term_to_add_eV": {"r²SCAN+rVV10": -0.03}}, {"quantity": "adsorption energy", "definition": "The energy of the adsorbed complex less that of the reactants apart. It's negative where the gas binds, before it reacts. Only places near the reacting sites were searched.", "eV": {"r²SCAN+rVV10": -0.62, "HSE06-D3(BJ)": -0.81, "rev-vdW-DF2": -0.7, "RPBE": 0.12, "ωB97M-V on a cluster": null}, "agreement": "The slab's 3 methods with dispersion agree on the sign, and span 0.19 eV, or 31% of r²SCAN+rVV10's value. RPBE, without dispersion, has the opposite sign to r²SCAN+rVV10.", "zero_point_term_to_add_eV": {"r²SCAN+rVV10": 0.01}}, {"quantity": "reaction energy, with further reactions", "definition": "The energy of the path's end less that of the reactants apart. It's negative where the step releases energy. The product is the minimum in which this path ends, and may not be the lowest. It isn't that of the equation as written, since other bonds have changed too (in the path's end, Ge41–Ge49 parted).", "eV": {"r²SCAN+rVV10": -0.96, "HSE06-D3(BJ)": -0.98, "rev-vdW-DF2": -1.09, "RPBE": -0.78, "ωB97M-V on a cluster": -0.89}, "agreement": "The slab's 3 methods with dispersion agree on the sign, and span 0.13 eV, or 14% of r²SCAN+rVV10's value. RPBE, without dispersion, has the same sign as r²SCAN+rVV10.", "zero_point_term_to_add_eV": {"r²SCAN+rVV10": 0.0}}], "rate_constants": {"about": "log₁₀ of rates in s⁻¹ over one saddle at one site, by harmonic transition-state theory. Each takes its method's energies, and r²SCAN+rVV10's quantum vibrations of the atoms that the zero-point terms cover, with those under 50 cm⁻¹ raised to that. The spread is that of the methods with dispersion. It isn't the whole error, since tunnelling, other paths, anharmonic motion and the other atoms' entropy are left out. None is given where a barrier is too low for the theory, or from a molecule that the method binds by under 3kT. They haven't been checked against measurements, and aren't rates of growth or etching.", "tables": [{"of": "From the gas over the saddle. It's for a free site and an ideal gas at 1 Torr, and holds while adsorbed molecules mostly desorb again. None is given where they would mostly fill the site.", "rates": [{"celsius": 25, "log10_per_second": {"r²SCAN+rVV10": -15.5, "HSE06-D3(BJ)": null, "rev-vdW-DF2": null, "RPBE": -25.9, "ωB97M-V on a cluster": null}}, {"celsius": 250, "log10_per_second": {"r²SCAN+rVV10": -7.8, "HSE06-D3(BJ)": -9.4, "rev-vdW-DF2": -2.0, "RPBE": -13.7, "ωB97M-V on a cluster": -14.6}, "spread_in_decades": 12.6}, {"celsius": 600, "log10_per_second": {"r²SCAN+rVV10": -3.5, "HSE06-D3(BJ)": -4.5, "rev-vdW-DF2": -0.1, "RPBE": -7.0, "ωB97M-V on a cluster": -7.6}, "spread_in_decades": 7.5}]}, {"of": "From the adsorbed complex over the saddle. The molecule can desorb instead, so this doesn't rank gases by how readily they react.", "rates": [{"celsius": 25, "log10_per_second": {"r²SCAN+rVV10": -14.3, "HSE06-D3(BJ)": -20.4, "rev-vdW-DF2": -5.5, "RPBE": null}, "spread_in_decades": 14.9}, {"celsius": 250, "log10_per_second": {"r²SCAN+rVV10": -2.4, "HSE06-D3(BJ)": -5.9, "rev-vdW-DF2": 2.6, "RPBE": null}, "spread_in_decades": 8.5}, {"celsius": 600, "log10_per_second": {"r²SCAN+rVV10": 3.9, "HSE06-D3(BJ)": 1.8, "rev-vdW-DF2": 6.9, "RPBE": null}, "spread_in_decades": 5.1}]}]}, "notes": ["ωB97M-V on a cluster gave no energy for the adsorbed complex. That calculation wasn't run.", "HSE06-D3(BJ)'s values, and any that build on them, are less sure for the saddle, where r²SCAN+rVV10's gap is under 0.3 eV, since exact exchange on so few k-points can open a false gap."], "states": {"about": "All of these are r²SCAN+rVV10's, unless a key names another method. An atom's number is its place in the cell, and a bonded neighbour is any atom within about 1.3 times the sum of the covalent radii, which at a saddle can be a mere contact. Energies count from the surface before the step, with any arriving gas far away. An imaginary wavenumber is from DFT's curvature along a direction that the optimiser's model gave, so its size is roughly a lower limit. Stiff vibrations are the harmonic ones above 1300 cm⁻¹, of the atoms around the reacting bonds alone. A slab's gap and edges are those of the whole thin slab at its k-points, surface states and underside included, so they aren't the material's own. Those points omit Γ, so they can overstate even the slab's gap, and serve only to compare states. Where a molecule has no bound empty level, its LUMO is a state of its box. The dipole is the whole cell's, and is positive where its positive end is on top. Bader's charges are left out where their basins were doubtful, and on a slab with covalent bonds between like atoms, where their signs can mislead. Hirshfeld's are on another scale, and are usually several times smaller. ", "in_order": [{"state": "the surface before the step", "is": "a minimum", "lengths_Å": {"Ge49–Ge42": 2.46}, "stiff_vibrations_per_cm": [2088], "bonded_neighbours_Å": {"Ge42": "Ge50 2.45, Ge49 2.46, Ge34 2.47, Ge37 2.47", "Ge49": "Ge41 2.46, Ge42 2.46, I80 2.56, I81 2.57"}, "hirshfeld_charges_e": {"Ge42": 0.0, "Ge49": 0.11}, "gap_eV": {"r²SCAN+rVV10": 1.49, "HSE06-D3(BJ)": 1.85}, "band_edges_from_the_vacuum_eV": {"r²SCAN+rVV10": {"highest_filled": -5.18, "lowest_empty": -3.69}, "HSE06-D3(BJ)": {"highest_filled": -5.37, "lowest_empty": -3.52}}, "dipole_e_Å": -0.21}, {"state": "the arriving gas", "is": "a molecule of I₂", "lengths_Å": {"I83–I84": 2.67}, "bonded_neighbours_Å": {"I83": "I84 2.67", "I84": "I83 2.67"}, "hirshfeld_charges_e": {"I83": 0.0, "I84": 0.0}, "homo_lumo_gap_eV": {"r²SCAN+rVV10": 2.16, "HSE06-D3(BJ)": 2.98}}, {"state": "the adsorbed complex", "is": "a minimum off the path, the lowest that was found with the gas whole, which may lie at another site", "energy_eV": -0.62, "lengths_Å": {"I83–I84": 2.76, "I84–I80": 3.23, "I83–H74": 3.03}, "stiff_vibrations_per_cm": [2132], "bonded_neighbours_Å": {"H74": "Ge51 1.54", "I80": "Ge49 2.62, I84 3.23", "I83": "I84 2.76", "I84": "I83 2.76, I80 3.23"}, "hirshfeld_charges_e": {"H74": -0.07, "I80": 0.03, "I83": -0.03, "I84": 0.02}, "gap_eV": {"r²SCAN+rVV10": 1.25, "HSE06-D3(BJ)": 1.69}, "dipole_e_Å": -0.36, "other_bonds_since_the_reactants": "I80–I84 formed"}, {"state": "the path's start", "is": "a minimum", "energy_eV": -0.42, "lengths_Å": {"Ge49–I83": 5.31, "Ge42–I84": 4.94, "I83–I84": 2.73, "Ge49–Ge42": 2.47}}, {"state": "the saddle", "is": "a saddle", "energy_eV": 1.02, "lengths_Å": {"Ge49–I83": 2.75, "Ge42–I84": 3.06, "I83–I84": 3.58, "Ge49–Ge42": 2.85}, "angles_deg": {"I84–I83–Ge49": 71, "Ge42–Ge49–I83": 84, "I83–I84–Ge42": 69, "Ge49–Ge42–I84": 79}, "stiff_vibrations_per_cm": [2134], "bonded_neighbours_Å": {"Ge42": "Ge50 2.50, Ge34 2.54, Ge37 2.60, Ge49 2.85, I84 3.06", "Ge49": "I80 2.58, I81 2.71, I83 2.75, Ge41 2.68, Ge42 2.85", "I83": "Ge49 2.75", "I84": "Ge42 3.06"}, "hirshfeld_charges_e": {"Ge42": 0.03, "Ge49": 0.14, "I83": -0.04, "I84": -0.05}, "gap_eV": {"r²SCAN+rVV10": 0.13, "HSE06-D3(BJ)": 0.2}, "dipole_e_Å": -0.63}, {"state": "the path's end", "is": "a minimum", "energy_eV": -0.96, "lengths_Å": {"Ge49–I83": 2.64, "Ge42–I84": 2.67, "I83–I84": 4.08, "Ge49–Ge42": 5.92}, "stiff_vibrations_per_cm": [2107], "bonded_neighbours_Å": {"Ge42": "Ge37 2.43, Ge50 2.45, Ge34 2.46, I84 2.67", "Ge49": "I81 2.61, I83 2.64, I80 2.76", "I83": "Ge49 2.64", "I84": "Ge42 2.67, Ge41 2.73"}, "hirshfeld_charges_e": {"Ge42": 0.04, "Ge49": 0.09, "I83": -0.17, "I84": 0.16}, "gap_eV": {"r²SCAN+rVV10": 0.99, "HSE06-D3(BJ)": 1.35}, "dipole_e_Å": -1.3, "other_bonds_since_the_reactants": "Ge41–I84 formed, and Ge41–Ge49 parted"}]}, "structures": {"about": "Positions in Å of the reacting groups and the atoms that hold them, with the vacuum along +z. The minima and saddles are r²SCAN+rVV10's. The slab is periodic in its plane, so two bonded atoms may be printed a cell apart.", "the path's start": "Ge34 5.64 8.54 12.71; Ge37 8.41 5.61 12.59; Ge41 4.27 4.15 13.99; Ge42 7.11 7.10 14.09; Ge49 5.65 5.60 15.40; Ge50 9.04 7.97 15.33; I80 3.90 6.46 17.03; I81 7.18 4.53 17.15; I83 7.38 8.16 19.71; I84 6.31 10.00 18.00", "the saddle": "Ge34 5.67 8.47 12.78; Ge37 8.38 5.65 12.64; Ge41 4.29 4.17 14.09; Ge42 7.07 7.06 14.38; Ge49 5.70 5.27 16.10; Ge50 9.20 7.93 15.37; I80 3.50 6.11 17.18; I81 5.72 3.01 17.60; I83 7.58 6.03 17.95; I84 6.08 8.97 16.55", "the path's end": "Ge34 5.63 8.56 12.66; Ge37 8.49 5.56 12.49; Ge41 4.15 4.10 13.98; Ge42 7.24 7.14 13.86; Ge49 5.03 3.45 17.93; Ge50 9.04 7.96 15.31; I80 2.94 5.26 17.95; I81 4.18 1.67 19.64; I83 6.86 4.80 19.25; I84 5.60 5.83 15.52"}, "notes_on_the_results": {"doubts": ["By the path's end, Ge41–Ge49 parted too. The equation doesn't show that, and the energies include it.", "Another proposed path, which might be lower, came to nothing in DFT. The etchant had already reacted where the path began.", "In the path's end I84 bridges Ge41 and Ge42, which the equation doesn't show."]}, "run_times": ["search for the lowest product with the learned potential PET-MAD and D3(BJ), 2 runs (82 to 84 atoms): 181 to 204 s each on 16 vCPUs (AMD EPYC, Intel Xeon).", "relaxations with the learned potential PET-MAD and D3(BJ) (82 atoms): 88 s on 8 vCPUs (AMD EPYC).", "search for the step's paths with the learned potential PET-MAD and D3(BJ) (84 atoms): 2,382 s on 16 vCPUs (Intel Xeon).", "starts for a second search with the learned potential PET-MAD and D3(BJ) (84 atoms): 233 s on 8 vCPUs (AMD EPYC).", "searches for saddles and their ends with a learned potential, and not DFT (84 atoms): 164 s on one shared H100.", "single points on a second search's paths with the learned potential PET-MAD and D3(BJ) (84 atoms): 32 s on 4 vCPUs (Intel Xeon).", "first guesses at the step's saddles with the learned potential PET-MAD and D3(BJ) (84 atoms): 190 s on 16 vCPUs (Intel Xeon).", "relaxations with a learned potential, and not DFT (84 atoms): 101 s on one shared H100.", "checks of the proposed structures with the learned potential PET-MAD and D3(BJ) (84 atoms): 17 s on 8 vCPUs (AMD EPYC).", "search for open lines to the bond with the learned potential PET-MAD and D3(BJ) (84 atoms): 217 s on 16 vCPUs (Intel Xeon).", "search for an intact product with the learned potential PET-MAD and D3(BJ) (84 atoms): 290 s on 16 vCPUs (Intel Xeon).", "single points of a molecule or a capped cluster in HSE06-D3(BJ), ωB97M-V, r²SCAN+rVV10, in a triple-zeta basis, in PySCF, 3 runs (32 to 34 atoms): 661 to 1,525 s each on 32 vCPUs (AMD EPYC).", "single points of a molecule or a capped cluster in HSE06-D3(BJ), ωB97M-V, r²SCAN+rVV10, in a triple-zeta basis, in PySCF (2 atoms): 21 s on 8 vCPUs (AMD EPYC)."]}